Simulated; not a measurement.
{"formula": "La2Hf2O7", "space_group": "Fd-3m", "property": "relaxed structure and ground state", "method": {"name": "BLYP", "program": "dft", "in_general": "The crystal is relaxed with density functional theory in a plane-wave PAW code, using BLYP, a GGA functional, with spin. DFT starts from a learned potential's guess (PET-MAD or PET-OMat) where that lies near the starting structure, and from the starting structure too where the guess goes far. A few collinear magnetic orders are tried wherever a moment survives, and the relaxation keeps the starting symmetry unless such an order lowers it. All this is at 0 K, for perfectly ordered crystals, without zero-point energy, spin–orbit coupling, a Hubbard U or long-range dispersion forces."}, "structure": {"origin_choice": 2, "cell": {"a": 10.942}, "sites": [["La", "16c", 0, 0, 0], ["Hf", "16d", 0.5, 0.5, 0.5], ["O", "8a", 0.125, 0.125, 0.125], ["O", "48f", 0.4206, 0.125, 0.125]], "relaxed_in": "BLYP", "starting_structure": "a calculated one from the Materials Project", "before_relaxation": {"space_group": "Fd-3m", "origin_choice": 2, "cell": {"a": 10.739}, "sites": [["La", "16c", 0, 0, 0], ["Hf", "16d", 0.5, 0.5, 0.5], ["O", "8a", 0.125, 0.125, 0.125], ["O", "48f", 0.4205, 0.125, 0.125]]}}, "values": {"volume_Å3_per_atom": 14.89, "density_g_per_cm3": 7.57, "formation_energy_eV_per_atom": -3.701, "band_gap_eV": 4.13, "least_direct_gap_eV": 4.18, "magnetic_order": "none"}, "notes_on_the_results": {"notes": ["Relaxed La₂Hf₂O₇: space group Fd-3m, 22 atoms in the primitive cell, 14.89 Å³ per atom, 7.57 g/cm³", "Neighbours: La has 8 O (2 at 2.37 and 6 at 2.69 Å, the nearest two 180° apart). Hf has 6 O at 2.12 Å [HfO₆ octahedron, angles 84 to 96°]. O1 has 4 La at 2.37 Å. O2 has 2 Hf at 2.12 Å (132° apart) and 2 La at 2.69 Å. The shortest La–La distance is 3.87 Å, La–Hf 3.87 Å and Hf–Hf 3.87 Å.", "Formation energy: −3.701 eV per atom, from double hcp La (space group P6_3/mmc), hcp Hf (space group P6_3/mmc) and O₂ molecules.", "Magnetism: no moments survive from a start with parallel spins.", "Band gap (BLYP): 4.13 eV, indirect, from Γ to a point near k = (0.89, 0, 0). The least direct gap is 4.18 eV, at X. Here k is in the reciprocal axes of the conventional cell."]}, "run_times": {"this_calculation": ["The learned potential PET-MAD, first guess at the structure, which DFT may not use (22 atoms): 8 s on 4 vCPUs (AMD EPYC).", "BLYP single point, 2 runs (22 atoms): 14 s (3×3×3 k-mesh, spin-polarised) and 14 s (5×5×5 k-mesh) on 4 vCPUs (Intel Xeon).", "BLYP relaxation (22 atoms, 3×3×3 k-mesh, 6 steps): 17 s on 4 vCPUs (Intel Xeon).", "BLYP single point with band energies, 3 runs (22 atoms, 3×3×3 k-mesh): from 10 s (bands at 6 k-points) to 18 s (bands at 21 k-points) on 4 vCPUs (Intel Xeon), summing to 39 s.", "Together these used 6.1 vCPU-minutes."]}}